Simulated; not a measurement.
{"formula": "Zn4O(AsO4)2", "space_group": "P2_1/c", "property": "point defect", "of": {"defect": "Al on Zn's site", "site": ["Zn", "4e", 0.3986, 0.0207, 0.8453]}, "method": {"name": "HSE06 supercell at one k-point, with the atoms held where r²SCAN left them after a search in PBEsol, and corrected for its size", "program": "VASP 6.6.1, with our DFT code for the band gap and the permittivities, and pydefect 0.10.1 for the correction"}, "notes": ["Only the nearest neighbours are listed, so longer bonds may be left out.", "The remaining notes are on the crystal's structure and ground state.", "The gap of an oxide of Zn, Cd, In or tetravalent Sn in r²SCAN is often half the real one."], "caution": "Some of these results are doubtful; see the notes after them.", "values": {"host_band_gap_eV": 3.8, "stable_charges": [1, -1], "transition_levels": [{"charges": "+1/-1", "above_valence_band_eV": 3.61, "below_conduction_band_eV": 0.19}]}, "structure": {"cell": {"a": 9.798, "b": 8.184, "c": 10.41, "beta": 120.9}, "sites": [["Zn", "4e", 0.0162, 0.1927, 0.0059], ["Zn", "4e", 0.295, 0.7428, 0.9578], ["Zn", "4e", 0.3457, 0.1816, 0.5226], ["Zn", "4e", 0.3986, 0.0207, 0.8453], ["As", "4e", 0.0013, 0.5166, 0.2146], ["As", "4e", 0.3431, 0.5048, 0.7348], ["O", "4e", 0.022, 0.0001, 0.1363], ["O", "4e", 0.055, 0.6572, 0.8867], ["O", "4e", 0.1053, 0.1709, 0.4043], ["O", "4e", 0.1931, 0.5725, 0.2838], ["O", "4e", 0.2604, 0.6631, 0.6154], ["O", "4e", 0.278, 0.1799, 0.1547], ["O", "4e", 0.3246, 0.5244, 0.8869], ["O", "4e", 0.4545, 0.0147, 0.6927], ["O", "4e", 0.4947, 0.1742, 0.0087]], "relaxed_in": "r²SCAN", "starting_structure": "a measured one from the Crystallography Open Database"}, "ground_state": {"method": "r²SCAN", "program": "our DFT code", "energy_above_hull_meV_per_atom": 0, "magnetic_order": "none"}, "notes_on_the_results": {"notes": ["Charges from +1 to −1 were calculated, in a supercell of 120 atoms whose images lie 10.4 Å apart. There, at one mean-value k-point, away from Γ, VASP relaxed 13 defect structures with PBEsol, and then, with r²SCAN, the best at each charge that the defect held. A relaxation stops, often at its first step in the second functional, once it is predicted to gain under 4 meV more in the first or 8 meV in the second, and that gain is counted. One that runs out of steps may have up to 50 meV left. The size correction (after Kumagai and Oba) uses a static permittivity of 8.8 to 14.5 by axis. Of three sites it is on the one that is lowest at a charge of +1, by 0.11 and 0.31 eV in PBEsol. Its other charges were started only there, and on another site its levels may differ. Of the four sites that Zn has, only three were calculated.", "VASP then ran HSE06 on four of the defect's structures and on the perfect cell, with the atoms held. Those are the states that were stable in r²SCAN or might become so, and the hybrid hasn't tested any other charge. The valence-band top is the perfect cell's highest level, moved by r²SCAN's step from its k-point to the true top, and the gap of 3.8 eV is HSE06's by our DFT code.", "As the Fermi level rises through the gap, the defect's charge goes from +1 to −1. (+1/−1) lies 3.61 eV above the valence-band top and 0.19 eV below the conduction-band bottom. It takes more than one electron at once (negative U), and there the charge 0 lies 0.16 eV higher by a hydrogen-like estimate.", "Counting from the valence-band top, the study from r²SCAN's energies, in the same gap, has (+1/−1) at 3.48 eV.", "At a charge of +1, it has 4 O at 1.74 to 1.82 Å, where Zn had 4 O at 1.93 to 2.08 Å. At a charge of −1, it has 5 O at 1.80 to 2.03 Å, where Zn had 4 O at 1.93 to 2.08 Å, and one O atom has moved 1.1 Å towards the defect's site.", "At a charge of −1 the extra electrons spread widely from each of the search's usual starting structures that settled in PBEsol, whose conduction band lies too low. So four distorted starting structures were relaxed again at a k-point where that band lies 0.78 eV higher. The lowest structure that kept those electrons localised was relaxed in r²SCAN at the usual k-point, and kept them there too.", "HSE06 often makes so wide a gap too narrow, by a few tenths of an eV or, in the widest, by over 2 eV, so levels may lie further from one edge or both than is given, and one just inside the true gap may be missed.", "Another form of this crystal is 1 meV per atom lower, so this one may be unstable to a distortion that this supercell can't hold."], "on_the_method": {"known_error": "Twenty donors' levels were 0.13 eV from measured ones on average, but the eight deeper than 0.1 eV were 0.3 off and the worst 1.2."}}, "run_times": {"this_property": ["Our DFT code, r²SCAN single point (60 atoms, 16 k-points): 12 s on 16 vCPUs (AMD EPYC).", "Our DFT code, HSE06 single point with band energies (60 atoms, 20 k-points, bands at 1 k-point): 49 min on 32 vCPUs (AMD EPYC).", "Our DFT code, r²SCAN single point with band energies (60 atoms, 36 k-points, bands at 4 k-points): 19 s on 16 vCPUs (AMD EPYC).", "Our DFT code, r²SCAN DFPT Γ-point phonons, permittivity and Born charges with their ground state (60 atoms, 24 k-points, further k-points of its own for the field's response): 12 min on 16 vCPUs (AMD EPYC).", "pydefect, finite-size charge corrections, 18 runs: 2 to 4 s each on 4 vCPUs (AMD EPYC), summing to 44 s.", "Its runs, timed or not, include those on the perfect crystal, and the semilocal search for the defect's structures."]}}